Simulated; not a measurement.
{"formula": "NiVO4", "space_group": "C2/m", "property": "relaxed structure and formation energy", "method": {"name": "r²SCAN+U (U = 2.4 eV on Ni and 1 eV on V)", "program": "dft", "known_error": "On oxides and halides with a U in our tests, it missed measured formation enthalpies by 0.03 eV per atom and volumes by 1% on average. Its competing phases and elements may have used any of our builds. Put on one zero, their energies agreed within 0.13 meV per atom in nine of ten, but about one magnetic run in fifty ended in another state."}, "notes": ["A learned potential took the relaxation's first steps, and DFT finished it. No distortion of lower symmetry was looked for, except any that an order of spins or orbitals brings, so the crystal may be unstable against one.", "The hull is built from a list of measured and predicted phases of these elements, in the same method. Most of those were relaxed by a learned potential and then loosely by DFT, which in a few left the potential's cell as it was.", "The energies of the metals with a U, and of O₂, F₂ and Cl₂, each have a shift that is fitted to measured formation enthalpies.", "The states at the Fermi level are averaged over about 0.1 eV.", "A label such as O1 counts that element's sites, in the structure's order.", "The formation energy is relative to Ni's fitted energy, V's fitted energy and O₂'s fitted energy.", "r²SCAN+U can choose the wrong magnetic order, or give one to a crystal that really has none."], "caution": "Some of these results are doubtful; see the notes after them.", "values": {"formation_energy_eV_per_atom": -1.696, "energy_above_hull_meV_per_atom": 125, "band_gap_eV": 0.0, "states_at_fermi_level_per_eV_per_atom": 0.17, "unenhanced_sommerfeld_coefficient_mJ_per_K2_per_mol_of_atoms": 0.4, "density_g_per_cm3": 4.32, "volume_Å3_per_atom": 11.11, "magnetic_order": "ferromagnetic", "kind_of_order_is_decided_in_this_method": false, "net_moment_μB_per_formula_unit": 1.0, "dimensions_of_bonding": 3, "is_polar": false, "nearest_neighbours_Å": {"V–O": 1.62, "Ni–O": 1.86}, "neighbours": {"Ni": "6 O at 1.86 to 2.11 Å [NiO₆ octahedron, uneven bonds, angles 80 to 99°]", "V": "5 O (2 at 1.62 to 1.70 and 3 at 1.91 to 2.04 Å, the nearest two 107° apart) [distorted VO₅ square pyramid; 1 more O at 2.48 Å]", "O1": "1 V at 1.70 Å and 1 Ni at 1.86 Å (V–O–Ni 154°)", "O2": "1 V at 1.62 Å and 1 Ni at 2.01 Å (V–O–Ni 173°)", "O3": "3 Ni (2 at 1.88 and 1 at 2.11 Å) and 1 V at 2.04 Å", "O4": "1 Ni at 1.87 Å and 2 V at 1.91 Å"}, "shortest_distances_of_other_pairs_Å": {"Ni–V": 2.95, "Ni–Ni": 3.0, "V–V": 3.38}, "lowest_mixture_of_other_formulas": [{"formula": "Ni2V2O7", "space_group": "P2_1/c", "share_of_atoms": 0.917, "formation_energy_eV_per_atom": -1.987, "structure_is_from": "the Materials Project"}, {"formula": "O2", "share_of_atoms": 0.083}], "energy_above_that_mixture_meV_per_atom": 125}, "structure": {"cell": {"a": 11.467, "b": 3.68, "c": 6.596, "beta": 106.65}, "sites": [["Ni", "4i", 0.2058, 0, 0.3141], ["V", "4i", 0.1039, 0, 0.7407], ["O", "4i", 0.0503, 0, 0.3488], ["O", "4i", 0.1393, 0, 0.9963], ["O", "4i", 0.2596, 0, 0.6488], ["O", "4i", 0.3675, 0, 0.3072]], "relaxed_in": "r²SCAN+U (U = 2.4 eV on Ni and 1 eV on V)", "before_relaxation": {"source": "a calculated one from the Alexandria database", "space_group": "C2/m", "cell": {"a": 11.771, "b": 3.744, "c": 6.621, "beta": 106.97}, "sites": [["Ni", "4i", 0.2047, 0, 0.312], ["V", "4i", 0.1038, 0, 0.7334], ["O", "4i", 0.0512, 0, 0.3574], ["O", "4i", 0.137, 0, 0.9948], ["O", "4i", 0.2593, 0, 0.649], ["O", "4i", 0.3674, 0, 0.3065]]}}, "notes_on_the_results": {"notes": ["Through its 6 O, Ni shares edges with 2 Ni and 2 V, and corners with 2 Ni (Ni–O–Ni 155°) and 3 V. Through its 5 O, V shares edges with 2 Ni, and corners with 3 Ni and 2 V (V–O–V 149°).", "Another structure of this formula, one built by analogy with a form of NiCrO₄, in space group Cmcm, lies 7 meV per atom above the crystal.", "The magnetic order is undecided, since the lowest states are too close to rank with confidence.", "Occupations of the d shells' natural orbitals, out of 1 for each spin, with U = 2.4 eV on Ni and 1 eV on V: Ni, majority 0.99 × 2, 0.98, 0.97, 0.67 and minority 0.99 × 3, 0.33, 0.21; V, majority 0.38, 0.34, 0.32, 0.31, 0.26 and minority 0.35, 0.33, 0.31 × 2, 0.25.", "The electrons with a U may settle in several states, and this is the lowest that a search found in this cell.", "It has no gap, as the valence and conduction bands overlap, by at least 0.35 eV.", "The crystal comes out as a metal with its U, which suits insulators: a U favours moments, and an order of charges or orbitals that would open a gap can be missed."]}, "run_times": {"relaxation_and_ground_state": ["The learned potential PET-OMat, first guess at the structure, which DFT may not use (12 atoms): 11 s on 4 vCPUs (AMD EPYC).", "r²SCAN+U single point, 8 runs (12 atoms): from 5 s (36 k-points, spin-polarised, light settings) to 2.8 min (800 k-points, spin-polarised) on 4 vCPUs, summing to 3.9 min.", "r²SCAN+U single point, 19 runs (spin-polarised): from 8 s (12 atoms, 288 k-points, light settings) to 48 s (48 atoms, 72 k-points, light settings) on 16 vCPUs, summing to 4.2 min.", "r²SCAN+U search for the lowest filling of the orbitals, 3 runs (12 atoms, spin-polarised, light settings): from 12 s (25 k-points) to 43 s (16 k-points) on 4 vCPUs, summing to 69 s.", "r²SCAN+U relaxation (12 atoms, 288 k-points, spin-polarised, 8 steps): 6 s on one H100 GPU.", "r²SCAN+U relaxation (12 atoms, 144 k-points, spin-polarised, 7 steps): 19 s on 16 vCPUs (AMD EPYC).", "r²SCAN+U single point with band energies (12 atoms, 800 k-points, bands at 482 k-points, spin-polarised): 38 s on 16 vCPUs (AMD EPYC).", "r²SCAN+U single point with band energies, 3 runs (12 atoms, 800 k-points, spin-polarised): from 4 s (bands at 17 k-points) to 4 s (bands at 22 k-points) on one H100 GPU, summing to 11 s.", "Together these used 1.7 vCPU-hours and 17 s of an H100."]}}